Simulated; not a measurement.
{"formula": "HgCd3Te4", "space_group": "I-42m", "property": "surface energy and band edges", "of": {"face": "(1 1 0)", "terminations": ["HgCdTe2, with Cd2Te2 at 2.30 Å beneath it as cut", "Cd2Te2, with HgCdTe2 at 2.30 Å beneath it as cut"]}, "method": {"name": "r²SCAN+rVV10 on a slab, with HSE06 for the band edges that are marked so", "program": "dft", "known_error": "In our tests on ten faces, ionisation energies were on average 0.4 eV off in HSE06 and 0.8 in r²SCAN, and up to 1.1 and 1.7 too low (MgO), and seven faces' affinities 0.3 and 0.4 eV off on average, and up to 0.9 and 1.2; the surface energy is untested."}, "notes": ["The cut breaks 5.0 Cd–Te (2.82 Å) and 1.7 Hg–Te (2.83 Å) bonds per nm², for the two new faces together.", "The slab's two sides differ, so its energy and stress are their means, and any pair of numbers is in the order of the terminations.", "The slab is bare and stoichiometric. A learned potential (PET-OMat) chose its cut and starting positions, from which r²SCAN+rVV10 relaxed it, with its middle held. A reconstruction may have been missed.", "The remaining notes are on the crystal's structure and ground state.", "Without spin–orbit coupling, a narrow gap in r²SCAN+rVV10 of a compound of Sb, Te, Hg or Tl can be too wide as well as too narrow.", "With spin–orbit coupling a gap in r²SCAN+rVV10 is usually too narrow, so it needn't be nearer the real one than the gap without."], "structure": {"cell": {"a": 6.518, "c": 13.042}, "sites": [["Hg", "2a", 0, 0, 0], ["Cd", "2b", 0, 0, 0.5], ["Cd", "4d", 0, 0.5, 0.25], ["Te", "8i", 0.2494, 0.2494, 0.3747]], "relaxed_in": "r²SCAN+rVV10", "starting_structure": "a calculated one from the Alexandria database", "slab": {"atoms": 40, "thickness_A": 23.0, "surface_cell": {"a": 7.99, "b": 7.99, "gamma": 109.5}}}, "values": {"mean_surface_energy_J_per_m2": 0.34, "ionisation_energy_eV": [5.43, 5.36], "electron_affinity_eV": [4.69, 4.62], "ionisation_energy_hse06_eV": [5.65, 5.57], "electron_affinity_hse06_eV": [4.5, 4.43], "mean_tensile_surface_stress_averaged_over_directions_N_per_m": 0.3, "outer_atoms_move_out_from_slab_middle_A": [{"Te": 0.23, "Hg": -0.61, "Cd": -0.62}, {"Te": 0.24, "Cd": -0.6}]}, "ground_state": {"method": "r²SCAN+rVV10", "program": "dft", "energy_above_hull_meV_per_atom": 3, "magnetic_order": "none"}, "notes_on_the_results": {"notes": ["The values leave out spin–orbit coupling, which takes the crystal's gap from 0.74 to 0.49 eV, and can move both band edges."]}, "run_times": {"this_property": ["The learned potential PET-OMat, first guess at the structure, which DFT may not use (8 atoms): 9 s on 4 vCPUs (AMD EPYC).", "The learned potential PET-OMat, screening and relaxations of candidate slabs, 3 runs (at most 128 atoms): from 23 s (1 face) to 4.7 min (13 faces) on 16 vCPUs, summing to 5.5 min.", "r²SCAN+rVV10 single point, 6 runs (cell with vacuum): from 24 s (24 atoms, 9 k-points) to 2.2 min (64 atoms, 10 k-points) on 16 vCPUs, summing to 5.8 min.", "r²SCAN+rVV10 single point, 6 runs: from 20 s (8 atoms, 150 k-points) to 70 s (24 atoms, 16 k-points, cell with vacuum) on 4 vCPUs, summing to 3.3 min.", "r²SCAN+rVV10 single point (40 atoms, 10 k-points, cell with vacuum): 4 s on one H100 GPU.", "r²SCAN+rVV10 relaxation in a fixed cell, 6 runs (cell with vacuum): from 23 s (24 atoms, 9 k-points, 4 steps) to 3.2 min (64 atoms, 8 k-points, 5 steps) on 16 vCPUs, summing to 7.0 min.", "r²SCAN+rVV10 single point with band energies, 3 runs (cell with vacuum): from 37 s (24 atoms, 25 k-points, bands at 16 k-points) to 4.0 min (64 atoms, 10 k-points, bands at 10 k-points) on 16 vCPUs (AMD EPYC), summing to 6.3 min.", "r²SCAN+rVV10 single point with band energies (8 atoms, 75 k-points, bands at 1 k-point): 12 s on 4 vCPUs (Intel Xeon 6975P-C).", "HSE06 single point (8 atoms, 75 k-points): 23 s on 16 vCPUs (Intel Xeon).", "HSE06 single point, 2 runs (9 k-points, cell with vacuum): 5.0 min (16 atoms) and 21 min (24 atoms) on 16 vCPUs (AMD EPYC).", "HSE06 single point (40 atoms, 3 k-points, cell with vacuum): 47 min on 32 vCPUs (AMD EPYC).", "Together these used 39 vCPU-hours and 4 s of an H100.", "These runs were for 3 cuts of its faces together."]}}